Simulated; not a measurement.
{"formula": "Ag2PtF6", "space_group": "P4_2/mnm", "property": "Raman spectrum", "method": {"name": "harmonic modes at Γ, from force constants, Born charges and Raman tensors by perturbation theory in r²SCAN, with Placzek's formula for a powder's areas at 532 nm and 300 K, off resonance", "program": "The DFT code, with our own scripts for the modes, their symmetries and their areas", "known_error": "In our tests on 40 insulators, half of 110 measured Raman lines were met within 1.4%, and nine in ten within 7%; none of those crystals had an imaginary mode at Γ."}, "notes": ["Strongest means of largest area. Widths aren't calculated, and a narrow line may stand taller.", "A mode whose frequency is imaginary or zero has no Raman strength.", "Only a few kinds of bond are examined in naming a mode's motion, so it may also stretch others.", "A negative frequency is an imaginary one.", "The values leave out spin–orbit coupling.", "The remaining notes are on the crystal's structure and ground state.", "r²SCAN puts Cu's and Ag's filled d levels too high, so such a compound's gap is typically 1 to 2 eV too narrow, and can close."], "caution": "Some of these results are doubtful; see the notes after them.", "values": {"lines_allowed_by_symmetry": 16, "strongest_line_cm-1": null, "strongest_line_percent_of_area": null, "strongest_line_efficiency_1e-9_per_cm_per_sr": null, "total_efficiency_1e-9_per_cm_per_sr": null, "lines": [{"frequency_cm-1": -34, "symmetry": "B1g", "area_percent_of_strongest": null, "kinetic_energy_and_motion": "F 100%; turns PtF₆ groups"}, {"frequency_cm-1": 19, "symmetry": "Eg", "area_percent_of_strongest": null, "kinetic_energy_and_motion": "Ag 79%, F 21%"}, {"frequency_cm-1": 75, "symmetry": "Eg", "area_percent_of_strongest": null, "kinetic_energy_and_motion": "Ag 58%, F 42%"}, {"frequency_cm-1": 106, "symmetry": "A1g", "area_percent_of_strongest": null, "kinetic_energy_and_motion": "Ag 98%"}, {"frequency_cm-1": 107, "symmetry": "Eg", "area_percent_of_strongest": null, "kinetic_energy_and_motion": "F 60%, Ag 40%"}, {"frequency_cm-1": 116, "symmetry": "B2g", "area_percent_of_strongest": null, "kinetic_energy_and_motion": "Ag 95%"}, {"frequency_cm-1": 170, "symmetry": "Eg", "area_percent_of_strongest": null, "kinetic_energy_and_motion": "F 83%, Ag 17%; turns PtF₆ groups"}, {"frequency_cm-1": 171, "symmetry": "B1g", "area_percent_of_strongest": null, "kinetic_energy_and_motion": "F 100%; bends PtF₆ groups"}, {"frequency_cm-1": 205, "symmetry": "Eg", "area_percent_of_strongest": null, "kinetic_energy_and_motion": "F 94%; bends PtF₆ groups"}, {"frequency_cm-1": 242, "symmetry": "A1g", "area_percent_of_strongest": null, "kinetic_energy_and_motion": "F 98%; bends PtF₆ groups"}, {"frequency_cm-1": 266, "symmetry": "B2g", "area_percent_of_strongest": null, "kinetic_energy_and_motion": "F 95%; bends PtF₆ groups"}, {"frequency_cm-1": 526, "symmetry": "B2g", "area_percent_of_strongest": null, "kinetic_energy_and_motion": "F 100%; stretches Pt–F"}, {"frequency_cm-1": 530, "symmetry": "A1g", "area_percent_of_strongest": null, "kinetic_energy_and_motion": "F 100%; stretches Pt–F"}, {"frequency_cm-1": 537, "symmetry": "Eg", "area_percent_of_strongest": null, "kinetic_energy_and_motion": "F 100%; stretches Pt–F antisymmetrically"}, {"frequency_cm-1": 538, "symmetry": "B2g", "area_percent_of_strongest": null, "kinetic_energy_and_motion": "F 100%; stretches Pt–F"}, {"frequency_cm-1": 538, "symmetry": "A1g", "area_percent_of_strongest": null, "kinetic_energy_and_motion": "F 100%; stretches Pt–F"}], "optical_modes_by_where_symmetry_allows_them": {"Raman": "4A1g + 2B1g + 4B2g + 6Eg", "infrared": "4A2u + 8Eu", "neither Raman nor infrared": "A1u + 2A2g + 5B1u + B2u"}, "mean_electronic_permittivity": 3.7}, "structure": {"cell": {"a": 5.173, "c": 10.523}, "sites": [["Ag", "4e", 0, 0, 0.3376], ["Pt", "2a", 0, 0, 0], ["F", "4f", 0.2675, 0.2675, 0], ["F", "8j", 0.3214, 0.3214, 0.3614]], "relaxed_in": "r²SCAN", "starting_structure": "a calculated one from the Open Quantum Materials Database"}, "ground_state": {"method": "r²SCAN", "program": "dft", "energy_above_hull_meV_per_atom": 0, "magnetic_order": "none"}, "notes_on_the_results": {"notes": ["Its lines under 50 cm⁻¹ aren't counted among the strongest, in the shares or in the efficiencies. They lie close to the laser's own line, and their areas go nearly as the inverse square of an unsure frequency. As calculated, and in percent of the strongest line above 50 cm⁻¹, the area is 2 at 19 cm⁻¹.", "By the unsettled areas, the line of largest area above 50 cm⁻¹, at 530 cm⁻¹ and of symmetry A1g, has an efficiency of 6157 × 10⁻⁹ per cm and steradian, and 37% of the area of all the lines above 50 cm⁻¹. Together, they have 16804 × 10⁻⁹ per cm and steradian.", "The line at 538 cm⁻¹ is 67% as strong as the strongest, so the calculation's error could make them change places.", "No strongest line or area counts as a value, since the structure is unstable as calculated.", "In the vibration at 530 cm⁻¹, with the largest move of an atom taken as 0.1 Å, the first-order changes of length include 0.00 to +0.10 Å for Pt–F (1.96 Å long) and −0.08 to 0.00 Å for Ag–F (2.36 to 2.47 Å long, and changing most at 2.36).", "For the three strongest lines above 50 cm⁻¹ by the unsettled areas, the sites with at least 15% of the kinetic energy are: F2 (100%) in the A1g line at 530 cm⁻¹; F1 (100%) in the A1g line at 538 cm⁻¹; F2 (99%) in the B2g line at 526 cm⁻¹. An element's sites are numbered in the structure's order.", "With a least direct gap of only 2.07 eV in r²SCAN, the Raman strengths are rough, and in our test a gap of 1.2 eV gave ZnO the wrong strongest line. They grow fast as a gap narrows, so any error in the gap shows in them, and a laser of 2.33 eV that is near the real gap, or above it, gives other strengths, by resonance.", "An imaginary frequency means that in r²SCAN the crystal would distort along that vibration. Moving the atoms along the vibration at 34i cm⁻¹ would lower the space group to Pnnm.", "An imaginary mode, A2g at 24i cm⁻¹, isn't Raman-active, and so isn't among the lines.", "Its harmonic spectrum, by frozen waves, has a mode of 34i cm⁻¹ at Γ, so the crystal may distort at 0 K, and all of this is for the undistorted structure."]}, "run_times": {"this_property": ["r²SCAN DFPT Γ-point phonons, permittivity and Born charges with their ground state (18 atoms, 64 k-points, further k-points of its own for the field's response): 43 s on 16 vCPUs (AMD EPYC).", "r²SCAN DFPT Raman tensors and χ⁽²⁾ with their ground state (18 atoms, 75 k-points, further k-points of its own for the field's response): 5.3 min on 16 vCPUs (Intel Xeon).", "Together these used 96 vCPU-minutes."]}}